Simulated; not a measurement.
{"material": "A free film of monoclinic (P2₁/c) HfO2 with (011) faces, 8 layers of cations thick, at its crystal's own lattice, with 1 × (3 O replaced by 2 N) on each face of the cell", "series": ["A free film of monoclinic (P2₁/c) HfO2 with (011) faces, 8 layers of cations thick, at its crystal's own lattice, with both faces ended alike. What changes is the ending.", "A free film of a compound in the phase monoclinic (P2₁/c) with (011) faces, 8 layers of cations thick, at its crystal's own lattice, with 1 × (3 O replaced by 2 N) on each face of the cell. What changes is the compound.", "A free film of HfO2 with faces that come from the fluorite cube's {110}, 8 layers of cations thick, at its crystal's own lattice, with 1 × (3 O replaced by 2 N) on each face of the cell. What changes is the phase and its face."], "method": "Plane-wave PAW DFT in VASP 6.6.1, with static nuclei and a 600 eV cutoff, on a neutral periodic film of Hf16O26N4 with 14 Å of vacuum and a dipole correction. It was cut from the crystal's r²SCAN+rVV10 structure (indexed on a cell of 5.087, 5.183 and 5.249 Å at 90.0°, 99.3° and 90.0°), with a face of 5.087 × 7.377 Å at 83.4°. Energies are on a 3×1 k-mesh that is shifted off Γ. Levels are on a 2×2 one with Γ, which can miss a band's edge, and so are HSE06's energies, as differences from r²SCAN+rVV10's. One-shot HSE06 is HSE06's energy and levels on r²SCAN+rVV10's orbitals, without self-consistency. There is no vibrational energy, substrate or electrode. The learned potential PET-MAD, with an electrostatic term of ours, relaxed 862 arrangements of a face on 2 cuts of the crystal, with the inside held, and then 40 whole films. It also relaxed 3 starts made from the forms that like films take at another thickness or strain, in a smaller cell or in a like compound. This film comes from such a start. With steps from PET-MAD, r²SCAN+rVV10 relaxed 4 structures, and this is the lowest that keeps the phase. The others ended +0.19, +0.38 and +0.60 eV from it. No larger cell was searched, and no other phase unless this film or a like one fell into it. Every atom was free, with no symmetry. The other functionals' values are single points on that structure and on its crystal's. By our own marks, a film keeps its phase if at most a twentieth of its middle layers' bonds break, as few are new, and as vectors they lie within 0.42 Å of the crystal's on average. A bond that moves by over 1.2 Å counts as broken.", "known_errors": ["We have no measured energy for this sort of ending.", "The crystals' ionisation energies in HSE06, one-shot or self-consistent, against 9 from photoemission on oxides and GaN: 7% off on average (our mark is 10%), and 3 are too large in size; the changes between them are 71% off (mark 50%), and 24 of 27 go the right way. This missed our marks.", "A search with twice the effort, from another seed, found a lower form, by over 0.02 J/m², in 3 of 34 films with an ending or moved ions that keep their phase. The largest gain was 0.09 J/m², or 8% of their mean surface energy.", "The records give the forms so found, but a film with no such start may have missed as much.", "In PBEsol, Quantum ESPRESSO's energies for each area differ from VASP's by 1.1% on average, in 82 of our bare films.", "On average over the 348 of our bare HfO2 films that had both, one-shot HSE06 differs from self-consistent HSE06 by 0.3% in the energy for each area, +0.05 eV (+0.6%) in the ionisation energy and +0.13 eV (+2.5%) in the gap.", "Another code, our DFT code, with its own PAW files, puts the polar, antipolar and tetragonal crystals' r²SCAN+rVV10 energies over the monoclinic's within 2.1 meV per cation of VASP's, and within 3.5%."], "thickness_at_the_crystal's_density_nm": 1.47, "r²SCAN+rVV10_phase": "Of the 78 bonds that its middle has as cut, it has broken 0, and it has made 0 new. As vectors they lie 0.10 Å from the crystal's. The coordination there is 6.8. So it keeps its phase.", "energies": {"about": "The film's energy over that of its crystal and the gases, for the area of its two faces, so it's their mean. The cell takes up 4 NH3 and gives off 6 H2O, as free molecules at 0 K.", "surface_energy_J_per_m2": {"r²SCAN+rVV10": 4.137, "r²SCAN": 3.86, "PBEsol": 3.508, "LDA": 3.887, "one-shot HSE06": 3.513, "HSE06": 3.504, "spread_as_percent_of_the_main_value": 15}, "the_compound's_usual_phase": "monoclinic (P2₁/c)", "the_film's_energy_over_that_phase's_crystal_and_the_gases_meV_per_cation": {"r²SCAN+rVV10": 1203.1, "r²SCAN": 1122.4, "PBEsol": 1020.0, "LDA": 1130.3, "one-shot HSE06": 1021.7, "HSE06": 1018.9}, "coverage": "2.68 × (3 O replaced by 2 N) per nm²", "energy_of_the_change_from_the_bare_film_eV": {"for": "each (3 O replaced by 2 N)", "r²SCAN+rVV10": 5.01, "r²SCAN": 4.903, "PBEsol": 4.358, "LDA": 4.78, "one-shot HSE06": 4.418, "HSE06": 4.406, "methods_agree_on_the_sign": "yes"}}, "r²SCAN+rVV10_stress": {"about": "The film's stress beyond its crystal's, as the mean of its two faces. It's positive where a face would shrink, and x is along the cell's first axis.", "surface_stress_N_per_m": {"xx": -1.95, "yy": 3.29, "xy": 1.57}}, "levels_eV": {"the_top's_vacuum_over_the_bottom's": {"r²SCAN+rVV10": 0.0, "r²SCAN": 0.0, "PBEsol": 0.0, "LDA": 0.0, "HSE06": 0.0}, "about_the_edges": "Against the vacuum beside each face. The film's own edges are its last filled and first empty levels, wherever in the film they lie. The crystal's edges are those of the bulk, placed by the mean potential at the middle layers' cations, so they leave out surface states and confinement.", "the_film's_own_edges": {"r²SCAN+rVV10": {"top": {"ionisation_energy": 5.31, "electron_affinity": 1.53}, "bottom": {"ionisation_energy": 5.31, "electron_affinity": 1.54}, "gap": 3.77}, "one-shot HSE06": {"top": {"ionisation_energy": 5.97, "electron_affinity": 1.32}, "bottom": {"ionisation_energy": 5.98, "electron_affinity": 1.32}, "gap": 4.65}, "HSE06": {"top": {"ionisation_energy": 5.85, "electron_affinity": 1.32}, "bottom": {"ionisation_energy": 5.85, "electron_affinity": 1.32}, "gap": 4.53}}, "the_crystal's_edges": {"r²SCAN+rVV10": {"top": {"ionisation_energy": 5.34, "electron_affinity": 0.79}, "bottom": {"ionisation_energy": 5.35, "electron_affinity": 0.79}, "gap": 4.56}, "one-shot HSE06": {"top": {"ionisation_energy": 6.08, "electron_affinity": 0.33}, "bottom": {"ionisation_energy": 6.08, "electron_affinity": 0.33}, "gap": 5.75}, "HSE06": {"top": {"ionisation_energy": 5.92, "electron_affinity": 0.26}, "bottom": {"ionisation_energy": 5.92, "electron_affinity": 0.27}, "gap": 5.65}}, "change_in_the_crystal's_ionisation_energy_from_the_bare_film_as_the_faces'_mean": {"r²SCAN+rVV10": -1.01, "one-shot HSE06": -1.02, "HSE06": -1.1, "methods_agree_on_the_sign": "yes"}}, "r²SCAN+rVV10_structure": {"about": "Coordinations are Hoppe's effective ones, with their weighted bond lengths. An anion's charge is Bader's, with its hydrogens'. A face's anions are those down to 1.2 Å under its outer layer of cations.", "space_group_within_0.05_A": "P-1", "its_cut_leaves_two_like_faces": true, "the_crystal": {"coordination": 6.8, "bond_A": 2.125, "bader_charge_e": 2.65, "anions": ["4 O on 3 cations at 2.08 Å, -1.30 e", "4 O on 4 cations at 2.19 Å, -1.35 e"]}, "layers_of_cations_from_the_top": {"coordination": [4.6, 6.1, 6.8, 6.7, 6.7, 6.8, 6.1, 4.6], "bond_A": [2.053, 2.132, 2.137, 2.122, 2.122, 2.137, 2.132, 2.053], "bader_charge_e": [2.44, 2.55, 2.63, 2.65, 2.65, 2.63, 2.55, 2.44]}, "spacings_between_them_A": [1.369, 2.124, 1.524, 2.149, 1.524, 2.124, 1.369], "their_changes_from_the_crystal's_percent": [-10.1, -0.7, 0.0, 0.4, 0.0, -0.7, -10.1], "each_face's_anions_and_any_foreign_ones_inside": {"top": ["4 O on 3 cations at 2.14 Å, -1.34 e"], "bottom": ["4 O on 3 cations at 2.14 Å, -1.34 e"], "inside": ["4 N on 4 cations at 2.11 Å, -1.63 e"]}, "cell_A": [[5.087, 0.0, 0.0], [0.849, 7.328, 0.0], [0.0, 0.0, 27.3]], "fractional_positions": {"O": "0.8523 0.1130 0.7431; 0.7839 0.6199 0.7375; 0.3910 0.1588 0.7120; 0.2658 0.8218 0.7085; 0.4243 0.4857 0.6641; 0.3192 0.0039 0.6121; 0.9458 0.6171 0.6031; 0.8388 0.1362 0.5971; 0.4796 0.6590 0.5712; 0.3435 0.3377 0.5671; 0.9898 0.8608 0.5349; 0.8853 0.3821 0.5300; 0.5079 0.9940 0.5234; 0.4082 0.5089 0.4767; 0.0307 0.1206 0.4700; 0.9263 0.6420 0.4651; 0.5725 0.1650 0.4329; 0.4365 0.8438 0.4288; 0.0773 0.3666 0.4030; 0.9702 0.8857 0.3969; 0.5968 0.4989 0.3880; 0.4915 0.0172 0.3359; 0.6499 0.6811 0.2915; 0.5246 0.3440 0.2880; 0.1317 0.8830 0.2626; 0.0633 0.3898 0.2569", "Hf": "0.6198 0.9060 0.7264; 0.6536 0.3612 0.7200; 0.0545 0.6228 0.6757; 0.0853 0.0772 0.6703; 0.6720 0.4120 0.6012; 0.6801 0.8752 0.5892; 0.1497 0.1250 0.5453; 0.1621 0.5829 0.5334; 0.7539 0.9199 0.4666; 0.7663 0.3777 0.4547; 0.2358 0.6275 0.4109; 0.2439 0.0908 0.3988; 0.8305 0.4256 0.3297; 0.8613 0.8800 0.3243; 0.2621 0.1416 0.2801; 0.2958 0.5968 0.2736", "N": "0.9200 0.3538 0.6685; 0.8057 0.8769 0.6639; 0.1100 0.6258 0.3361; 0.9958 0.1490 0.3315"}}, "run_times": ["a crystal's r²SCAN+rVV10 relaxation in VASP, with steps from PET-MAD (12 atoms): 473 s on 16 vCPUs (AMD EPYC).", "a search of the faces with the learned potential PET-MAD, 7 runs (46 to 48 atoms): 98 to 202 s each on 16 vCPUs (AMD EPYC, Intel Xeon).", "a film's r²SCAN+rVV10 relaxation in VASP, with steps from PET-MAD, 5 runs (46 to 48 atoms): 446 to 495 s each on 16 vCPUs (AMD EPYC, Intel Xeon).", "relaxations with the learned potential PET-MAD, 6 runs (46 to 48 atoms): 20 to 37 s each on 8 vCPUs (AMD EPYC, Intel Xeon).", "a film's single points in VASP, in r²SCAN+rVV10, r²SCAN, PBEsol and the LDA, with Bader's charges by critic2, 2 runs (46 to 48 atoms): 720 to 907 s each on 16 vCPUs (AMD EPYC, Intel Xeon).", "a film's one-shot HSE06 single point in VASP, after one in r²SCAN+rVV10, 2 runs (46 to 48 atoms): 457 to 500 s each on 16 vCPUs (Intel Xeon).", "a film's HSE06 single point in VASP, after one in r²SCAN+rVV10, 2 runs (46 to 48 atoms): 2,902 to 3,229 s each on 32 vCPUs (AMD EPYC, Intel Xeon).", "a crystal's single points in VASP, in r²SCAN+rVV10, r²SCAN, PBEsol and the LDA, with Bader's charges by critic2 (12 atoms): 224 s on 8 vCPUs (AMD EPYC).", "a crystal's one-shot HSE06 single point in VASP, after one in r²SCAN+rVV10, 2 runs (12 atoms): 135 to 172 s each on 8 vCPUs (AMD EPYC).", "a crystal's HSE06 single point in VASP, after one in r²SCAN+rVV10, 2 runs (12 atoms): 583 to 598 s each on 32 vCPUs (AMD EPYC).", "a crystal's single points in VASP, in r²SCAN+rVV10, r²SCAN, PBEsol and the LDA, with Bader's charges by critic2 (12 atoms): 176 s on 16 vCPUs (AMD EPYC).", "a molecule's r²SCAN+rVV10 relaxation in VASP, and its single points in the other functionals, 2 runs (3 to 4 atoms): 344 to 457 s each on 16 vCPUs (AMD EPYC, Intel Xeon)."]}